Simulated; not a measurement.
{"formula": "Ca3BiBr3", "space_group": "Pm-3m", "property": "spin–orbit splittings at the band edges", "method": {"name": "r²SCAN with spin–orbit coupling", "program": "dft", "known_error": "In our tests on 11 semiconductors with no atom heavier than tellurium, r²SCAN's split-off energies were typically 5% under the measured ones (in Carrier and Wei, arXiv:cond-mat/0403409), while its gaps are usually too narrow, and its spin splittings have had only one test against measurement (Sakano et al., arXiv:1205.3005)."}, "notes": ["The bands, and so the gap, were made self-consistent with spin–orbit coupling, with no atom moved.", "The crystal has an inversion, which with time reversal keeps every level twofold, so no band's spins are split.", "The remaining notes are on the crystal's structure and ground state.", "Without spin–orbit coupling, the gap in r²SCAN+rVV10 of a compound of Pb, Bi or Po can be far wider than the real one, as it is in PbTe and Bi₂Te₃.", "With spin–orbit coupling a gap in r²SCAN+rVV10 is usually too narrow, so it needn't be nearer the real one than the gap without."], "structure": {"cell": {"a": 6.11}, "sites": [["Ca", "3c", 0, 0.5, 0.5], ["Bi", "1b", 0.5, 0.5, 0.5], ["Br", "3d", 0.5, 0, 0]], "relaxed_in": "r²SCAN+rVV10", "starting_structure": "a calculated one, made by putting other elements into a structure from the Materials Project or the Crystallography Open Database and relaxing it with the learned potential PET-OMat"}, "values": {"r²SCAN_gap_without_the_coupling_eV": 1.93, "r²SCAN_gap_with_the_coupling_eV": 1.43, "valence_top_at": "Γ", "conduction_bottom_at": "Γ", "valence_split_off_energy_eV": 1.67, "valence_spin_splitting_meV": 0, "valence_spin_splitting_coefficient_α_eV_Å": 0, "conduction_spin_splitting_meV": 0, "conduction_spin_splitting_coefficient_α_eV_Å": 0}, "ground_state": {"method": "r²SCAN+rVV10", "program": "dft", "energy_above_hull_meV_per_atom": 19, "magnetic_order": "none"}, "notes_on_the_results": {"notes": ["Without the coupling, the valence edge at Γ is a threefold level. With it, the edge there is fourfold, counting spins, and a twofold level lies 1.67 eV lower, which is the split-off energy.", "Without the coupling, the conduction edge at Γ is a threefold level. With it, the second pair of levels there lies under 1 meV higher than the first, and the third 28 meV higher. The closest fit to one threefold level has a split-off energy of 28 meV, with the reverse of the coupling's sign in p orbitals. That doesn't count as a value, since without the coupling another level lies 651 meV higher, and the coupling here may be strong enough to mingle the two."]}, "run_times": {"this_property": ["r²SCAN single point, 2 runs (7 atoms): 6 s (54 k-points) and 8 s (256 k-points) on 4 vCPUs (Intel Xeon).", "r²SCAN single point with band energies, 2 runs (7 atoms, 54 k-points): 5 s (bands at 2 k-points) and 7 s (bands at 19 k-points) on 4 vCPUs (Intel Xeon).", "r²SCAN+SOC single point with band energies (7 atoms, 54 k-points, with a search for the band edges over many further k-points): 7 s on 16 vCPUs (Intel Xeon).", "Together these used 3.6 vCPU-minutes."]}}